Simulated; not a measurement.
{"material": "amorphous B₀.₈Mg₀.₂O₁.₄ on InAs", "family": "amorphous insulators on silicon, germanium and other cubic channels", "design": {"channel": "InAs", "host": "B", "guest": "Mg", "share": 0.2, "nitrogen": 0}, "what": "one periodic stack of amorphous B₀.₈Mg₀.₂O₁.₄ and InAs(001), with two interfaces", "formula": "In48Mg16As40B64O124", "method": "A stack is periodic, with two abrupt interfaces on InAs(001), and has no native oxide, interlayer, hydrogen or fixed charge. Both of the channel's faces end in In. The insulator has just enough extra anions to take the electrons of the faces' cut bonds. The insulator was melted and quenched between the faces by the learned potential PET-MAD, with every mass set to 25 u, under restraints that keep the channel whole, its back bonds free of anions, the anions apart and the film unpolarised. Then r²SCAN relaxed it for up to about eight steps at one k-point, with the channel's inner planes held, and lined up the two sides by the potentials at their atoms. The insulator's edges are medians over 6 cells of the glass alone, which PET-MAD quenched and r²SCAN relaxed. They are from PBE0 with 1/ε∞ of exact exchange, in one snapshot of PET-MAD's zero-point and 300 K vibrations. The channel's edges are HSE06's at r²SCAN's lattice, with the valence edge raised as spin–orbit coupling raises r²SCAN's. The code is our DFT code, but for the channel's lattice and spin–orbit shift and the glass's ε∞, which are VASP's.", "check_against_measurements": {"summary": "This method failed its check, against internal photoemission from one group on 12 channels and photoemission from seven groups on silicon. Between channels, a change in the insulator's conduction edge over the channel's valence edge was 0.68 eV off (root mean square), where 0.5 was allowed and predicting no change gives 0.70. A change of insulator was 0.69 eV off for electrons, against 0.64, and 0.87 for holes, against 0.92. Without silica, both were about twice as far off as predicting no change. Against internal photoemission, the conduction edges of insulators other than silica lay 0.5 eV too low on silicon, on average, and 0.5 eV too high on germanium. Barriers for holes were 0.7 eV too high on average, and Al₂O₃'s and HfO₂'s on silicon 0.9 to 2.3 eV too high. Nine of the alloy channels weren't compared, SiGe among them. The channel's gap, which the barrier for electrons subtracts, is unchecked, as are the density, the permittivity and the bonds.", "properties": {}}, "caveats": ["The potential feels no long-range field, and it sets where the ions near the interface end up, and so the interface's dipole. Melting eight pairs again in r²SCAN moved their mean barriers by up to 0.7 eV, and the standard errors leave that out.", "A stack has a gap if r²SCAN gives it over 0.3 eV at its one k-point. The others are averaged in, and the mean is unsound if they are the majority.", "By our own rule, a cell is partly crystallised if its cations' strongest Bragg peak is over half a perfect crystal's. Glassy ones have 0.15 to 0.4 of it, and some lie between.", "The hybrid's gaps of these glasses can miss those of real films by about 2 eV either way. Silica's is 9.9 eV against a measured 8.9 (Afanas'ev and Stesmans, 2000)."], "this_stack": {"electron_barrier_ev": 5.087, "hole_barrier_ev": 3.622, "r2scan_gap_at_one_k_point_ev": 1.365}, "mean_of_all_stacks": {"electron_barrier_ev": 4.958, "hole_barrier_ev": 3.749, "percent_with_a_gap": 100.0}, "partly_crystallised": false, "strongest_bragg_peak_of_the_cations": 0.102, "mean_atom_of_the_channel_faces": {"bonds_to_insulator_anions": 2.75, "bonds_to_insulator_cations": 0.25, "bonds_along_the_face": 0.0, "share_with_under_four_bonds": 0.0}, "largest_force_left_ev_angstrom": 0.091, "quench_ps": 14.4, "structure_from_learned_potential": {"lattice_angstrom": [[12.219, 0.0, 0.0], [0.0, 12.219, 0.0], [0.0, 0.0, 34.28]], "sites_fractional": [["In", 0.0031, 0.0062, 0.4384], ["In", 0.2844, 0.2387, 0.4541], ["In", 0.9874, 0.4949, 0.4436], ["In", 0.2377, 0.7254, 0.4463], ["In", 0.541, 0.0254, 0.4309], ["In", 0.7575, 0.2521, 0.4401], ["In", 0.5106, 0.5226, 0.4342], ["In", 0.7877, 0.7319, 0.4627], ["As", 0.1307, 0.3652, 0.4059], ["As", 0.3768, 0.1237, 0.3993], ["As", 0.1302, 0.869, 0.4014], ["As", 0.3687, 0.6338, 0.3962], ["As", 0.6316, 0.3784, 0.3981], ["As", 0.8745, 0.125, 0.3963], ["As", 0.6522, 0.8629, 0.4056], ["As", 0.8696, 0.6284, 0.3997], ["In", 0.0075, 0.2575, 0.3567], ["In", 0.2478, 0.9953, 0.3558], ["In", 0.0009, 0.75, 0.3564], ["In", 0.242, 0.4926, 0.3574], ["In", 0.5014, 0.2548, 0.3555], ["In", 0.748, 0.9953, 0.3549], ["In", 0.5087, 0.7604, 0.3573], ["In", 0.7531, 0.5035, 0.3542], ["As", 0.125, 0.125, 0.3119], ["As", 0.375, 0.375, 0.3119], ["As", 0.125, 0.625, 0.3119], ["As", 0.375, 0.875, 0.3119], ["As", 0.625, 0.125, 0.3119], ["As", 0.875, 0.375, 0.3119], ["As", 0.625, 0.625, 0.3119], ["As", 0.875, 0.875, 0.3119], ["In", 0.0, 0.0, 0.2673], ["In", 0.25, 0.25, 0.2673], ["In", 0.0, 0.5, 0.2673], ["In", 0.25, 0.75, 0.2673], ["In", 0.5, 0.0, 0.2673], ["In", 0.75, 0.25, 0.2673], ["In", 0.5, 0.5, 0.2673], ["In", 0.75, 0.75, 0.2673], ["As", 0.125, 0.375, 0.2228], ["As", 0.375, 0.125, 0.2228], ["As", 0.125, 0.875, 0.2228], ["As", 0.375, 0.625, 0.2228], ["As", 0.625, 0.375, 0.2228], ["As", 0.875, 0.125, 0.2228], ["As", 0.625, 0.875, 0.2228], ["As", 0.875, 0.625, 0.2228], ["In", 0.0, 0.25, 0.1782], ["In", 0.25, 0.0, 0.1782], ["In", 0.0, 0.75, 0.1782], ["In", 0.25, 0.5, 0.1782], ["In", 0.5, 0.25, 0.1782], ["In", 0.75, 0.0, 0.1782], ["In", 0.5, 0.75, 0.1782], ["In", 0.75, 0.5, 0.1782], ["As", 0.125, 0.125, 0.1337], ["As", 0.375, 0.375, 0.1337], ["As", 0.125, 0.625, 0.1337], ["As", 0.375, 0.875, 0.1337], ["As", 0.625, 0.125, 0.1337], ["As", 0.875, 0.375, 0.1337], ["As", 0.625, 0.625, 0.1337], ["As", 0.875, 0.875, 0.1337], ["In", 0.0013, 0.0006, 0.0931], ["In", 0.2463, 0.2566, 0.0868], ["In", 0.0015, 0.497, 0.0893], ["In", 0.249, 0.7569, 0.0888], ["In", 0.4995, 0.0001, 0.087], ["In", 0.7393, 0.2608, 0.0909], ["In", 0.4943, 0.5027, 0.0888], ["In", 0.7448, 0.7559, 0.0915], ["As", 0.1169, 0.3771, 0.0396], ["As", 0.3704, 0.1285, 0.0411], ["As", 0.1328, 0.9017, 0.0465], ["As", 0.3776, 0.634, 0.044], ["As", 0.6182, 0.3782, 0.0422], ["As", 0.8753, 0.132, 0.0545], ["As", 0.6443, 0.8889, 0.0447], ["As", 0.8644, 0.6236, 0.0499], ["In", 0.9686, 0.2418, 0.0003], ["In", 0.2354, 0.0344, 0.9905], ["In", 0.9964, 0.7626, 0.0194], ["In", 0.2109, 0.5462, 0.0048], ["In", 0.5085, 0.2376, 0.997], ["In", 0.7734, 0.0265, 0.0006], ["In", 0.5312, 0.7482, 0.0051], ["In", 0.7357, 0.5164, 0.0011], ["O", 0.1759, 0.26, 0.5008], ["O", 0.456, 0.8644, 0.5165], ["O", 0.5491, 0.2994, 0.8156], ["O", 0.2548, 0.1639, 0.937], ["B", 0.8275, 0.6008, 0.6263], ["B", 0.0777, 0.4595, 0.715], ["Mg", 0.3244, 0.4226, 0.8269], ["B", 0.4563, 0.7788, 0.8937], ["B", 0.9901, 0.2975, 0.9142], ["B", 0.1309, 0.9414, 0.5512], ["B", 0.2871, 0.1922, 0.7904], ["O", 0.0968, 0.5039, 0.7503], ["O", 0.4594, 0.6859, 0.4958], ["O", 0.926, 0.0109, 0.6877], ["B", 0.4349, 0.9702, 0.5142], ["B", 0.3861, 0.392, 0.7223], ["O", 0.8141, 0.5258, 0.9447], ["O", 0.7178, 0.3386, 0.7422], ["B", 0.9286, 0.7454, 0.656], ["O", 0.1337, 0.3675, 0.7044], ["B", 0.8071, 0.1017, 0.621], ["O", 0.8015, 0.1914, 0.6478], ["B", 0.3786, 0.0598, 0.8319], ["O", 0.3162, 0.7249, 0.6232], ["O", 0.7571, 0.7698, 0.5216], ["O", 0.766, 0.7821, 0.7828], ["O", 0.1057, 0.6736, 0.9881], ["O", 0.011, 0.4181, 0.5057], ["O", 0.8702, 0.6452, 0.5885], ["O", 0.7144, 0.0957, 0.5997], ["O", 0.6462, 0.8038, 0.574], ["O", 0.4749, 0.826, 0.6062], ["O", 0.2496, 0.8904, 0.9561], ["B", 0.0182, 0.6711, 0.4874], ["O", 0.4362, 0.5284, 0.9282], ["O", 0.631, 0.112, 0.9835], ["O", 0.7183, 0.1199, 0.8384], ["B", 0.0028, 0.8661, 0.5028], ["O", 0.8953, 0.0354, 0.6202], ["B", 0.0484, 0.3189, 0.6104], ["B", 0.6138, 0.716, 0.7141], ["O", 0.4309, 0.3489, 0.9564], ["B", 0.6949, 0.4083, 0.5687], ["Mg", 0.2324, 0.0295, 0.6674], ["B", 0.5628, 0.6489, 0.4968], ["B", 0.3924, 0.6133, 0.8547], ["B", 0.6659, 0.5597, 0.8414], ["Mg", 0.3553, 0.644, 0.7359], ["O", 0.6403, 0.647, 0.9767], ["O", 0.6578, 0.548, 0.8829], ["O", 0.3698, 0.7899, 0.9189], ["O", 0.6023, 0.5878, 0.5287], ["B", 0.9821, 0.6713, 0.5922], ["B", 0.4423, 0.3606, 0.4815], ["O", 0.5959, 0.156, 0.6872], ["B", 0.9069, 0.9101, 0.7024], ["O", 0.1001, 0.1439, 0.9754], ["O", 0.8488, 0.8949, 0.7358], ["O", 0.3392, 0.0204, 0.523], ["O", 0.6717, 0.4529, 0.6715], ["B", 0.6214, 0.1382, 0.725], ["O", 0.6935, 0.6598, 0.829], ["O", 0.8762, 0.3786, 0.9815], ["O", 0.4898, 0.2194, 0.6102], ["B", 0.3873, 0.7615, 0.5957], ["O", 0.9174, 0.624, 0.4886], ["O", 0.6444, 0.1425, 0.4669], ["O", 0.2479, 0.8723, 0.6595], ["O", 0.3151, 0.3704, 0.559], ["O", 0.1834, 0.4545, 0.8103], ["B", 0.8613, 0.1371, 0.9207], ["O", 0.885, 0.8786, 0.9778], ["O", 0.3004, 0.7065, 0.6918], ["O", 0.9824, 0.2225, 0.4969], ["O", 0.1162, 0.113, 0.4634], ["O", 0.8034, 0.7766, 0.9208], ["O", 0.6908, 0.7954, 0.7185], ["O", 0.0619, 0.3852, 0.5802], ["B", 0.8827, 0.2696, 0.6456], ["B", 0.7283, 0.0541, 0.8681], ["O", 0.3866, 0.7595, 0.7783], ["B", 0.7665, 0.4375, 0.7483], ["B", 0.3331, 0.4784, 0.5509], ["O", 0.0501, 0.9512, 0.5227], ["O", 0.8638, 0.4456, 0.7674], ["O", 0.5088, 0.4488, 0.4925], ["Mg", 0.7249, 0.6373, 0.5599], ["O", 0.1829, 0.0392, 0.562], ["B", 0.1368, 0.7752, 0.8654], ["B", 0.5742, 0.073, 0.9513], ["Mg", 0.1992, 0.6936, 0.547], ["O", 0.5156, 0.0322, 0.4941], ["O", 0.1522, 0.8481, 0.5701], ["B", 0.4028, 0.1499, 0.6143], ["O", 0.5756, 0.7866, 0.7971], ["O", 0.2148, 0.2114, 0.7606], ["O", 0.4385, 0.5179, 0.5544], ["O", 0.9265, 0.2127, 0.9018], ["O", 0.6511, 0.4686, 0.8191], ["O", 0.5198, 0.712, 0.7357], ["B", 0.2931, 0.7694, 0.6611], ["O", 0.7129, 0.5709, 0.6174], ["Mg", 0.6311, 0.2166, 0.6363], ["B", 0.67, 0.5388, 0.6976], ["O", 0.7332, 0.9588, 0.5445], ["O", 0.4612, 0.1389, 0.8385], ["B", 0.768, 0.8244, 0.7457], ["O", 0.5601, 0.8152, 0.9002], ["B", 0.1064, 0.4397, 0.7846], ["B", 0.2893, 0.0648, 0.5554], ["O", 0.2931, 0.0716, 0.7201], ["O", 0.7273, 0.1476, 0.7418], ["B", 0.4387, 0.2557, 0.8328], ["B", 0.2237, 0.1541, 0.7267], ["O", 0.9469, 0.2663, 0.6137], ["O", 0.2448, 0.5369, 0.5377], ["Mg", 0.9467, 0.4854, 0.5573], ["B", 0.6901, 0.4679, 0.6328], ["Mg", 0.5991, 0.1357, 0.8028], ["B", 0.6092, 0.373, 0.8353], ["O", 0.3788, 0.4874, 0.7359], ["O", 0.9268, 0.8841, 0.4741], ["B", 0.9249, 0.3509, 0.7744], ["B", 0.6094, 0.919, 0.9013], ["O", 0.5663, 0.9813, 0.5812], ["B", 0.4848, 0.4355, 0.9416], ["O", 0.1238, 0.2982, 0.6392], ["B", 0.3902, 0.7631, 0.5177], ["O", 0.7187, 0.5304, 0.7333], ["O", 0.8986, 0.3457, 0.6746], ["O", 0.4343, 0.7212, 0.8597], ["B", 0.0908, 0.1951, 0.4884], ["B", 0.5604, 0.8717, 0.5869], ["O", 0.6072, 0.9743, 0.9363], ["B", 0.8455, 0.8292, 0.948], ["O", 0.3961, 0.2982, 0.708], ["O", 0.7832, 0.4569, 0.5542], ["O", 0.1866, 0.7894, 0.8339], ["B", 0.4939, 0.7585, 0.7719], ["B", 0.1515, 0.1958, 0.9442], ["O", 0.863, 0.3571, 0.4693], ["O", 0.8883, 0.5003, 0.6338], ["B", 0.9309, 0.4529, 0.6664], ["B", 0.3563, 0.8551, 0.9528], ["O", 0.5929, 0.3971, 0.5522], ["B", 0.6313, 0.4445, 0.8984], ["O", 0.6229, 0.6346, 0.6872], ["Mg", 0.3362, 0.8284, 0.8248], ["O", 0.348, 0.1375, 0.5773], ["B", 0.9507, 0.3305, 0.4926], ["O", 0.433, 0.8687, 0.9796], ["B", 0.6629, 0.0364, 0.5657], ["Mg", 0.3864, 0.2311, 0.9138], ["O", 0.364, 0.7331, 0.5583], ["O", 0.9466, 0.4015, 0.9166], ["O", 0.3861, 0.3812, 0.4476], ["B", 0.8809, 0.4354, 0.947], ["O", 0.5998, 0.4344, 0.9366], ["O", 0.5403, 0.1086, 0.7502], ["O", 0.6635, 0.9566, 0.8702], ["O", 0.3904, 0.9596, 0.8452], ["O", 0.4318, 0.264, 0.4998], ["O", 0.6899, 0.3752, 0.6099], ["O", 0.3594, 0.2744, 0.8002], ["O", 0.3985, 0.3134, 0.8655], ["O", 0.0971, 0.2816, 0.9257], ["O", 0.0771, 0.0021, 0.6426], ["O", 0.6347, 0.1267, 0.5383], ["O", 0.4886, 0.135, 0.9405], ["O", 0.2822, 0.7697, 0.5003], ["B", 0.6777, 0.7424, 0.8022], ["O", 0.0907, 0.7625, 0.8979], ["B", 0.9721, 0.0187, 0.6501], ["O", 0.4246, 0.5487, 0.8269], ["O", 0.0525, 0.6249, 0.5688], ["Mg", 0.4457, 0.2789, 0.5583], ["B", 0.5328, 0.4887, 0.5338], ["Mg", 0.7144, 0.6458, 0.9264], ["O", 0.2892, 0.0946, 0.81], ["O", 0.0019, 0.5066, 0.6898], ["O", 0.8794, 0.2507, 0.7653], ["B", 0.6018, 0.1062, 0.5019], ["O", 0.8654, 0.1313, 0.9608], ["O", 0.9538, 0.8219, 0.6829], ["O", 0.3668, 0.1037, 0.647], ["Mg", 0.1251, 0.8562, 0.6254], ["O", 0.0989, 0.6264, 0.4644], ["B", 0.3307, 0.5627, 0.9195], ["Mg", 0.1654, 0.3902, 0.537], ["O", 0.309, 0.5838, 0.8812], ["O", 0.6254, 0.6467, 0.4632], ["Mg", 0.1797, 0.7346, 0.9429], ["B", 0.7148, 0.8501, 0.545], ["B", 0.136, 0.2836, 0.6784], ["O", 0.6273, 0.357, 0.8749], ["O", 0.0259, 0.3582, 0.7891], ["O", 0.8399, 0.6811, 0.6565], ["O", 0.0057, 0.7384, 0.6249], ["Mg", 0.4334, 0.1409, 0.7014], ["O", 0.161, 0.1815, 0.6927], ["O", 0.7965, 0.0657, 0.9009], ["B", 0.7774, 0.244, 0.7492], ["O", 0.255, 0.5856, 0.9465], ["O", 0.0454, 0.7632, 0.5085]]}, "structure_after_r2scan": {"lattice_angstrom": [[12.219, 0.0, 0.0], [0.0, 12.219, 0.0], [0.0, 0.0, 34.28]], "sites_fractional": [["In", 0.9974, 0.0011, 0.4399], ["In", 0.2822, 0.2396, 0.4517], ["In", 0.9891, 0.4855, 0.4434], ["In", 0.2363, 0.722, 0.4437], ["In", 0.5394, 0.0174, 0.4327], ["In", 0.7505, 0.2477, 0.4411], ["In", 0.4987, 0.5222, 0.4383], ["In", 0.8001, 0.7213, 0.4664], ["As", 0.1322, 0.3602, 0.4049], ["As", 0.3793, 0.1193, 0.3997], ["As", 0.1271, 0.868, 0.4013], ["As", 0.3699, 0.6312, 0.3943], ["As", 0.6263, 0.3798, 0.4004], ["As", 0.8706, 0.1212, 0.3973], ["As", 0.6518, 0.8571, 0.4065], ["As", 0.8719, 0.6239, 0.4005], ["In", 0.0037, 0.2525, 0.3572], ["In", 0.2471, 0.9947, 0.3563], ["In", 0.9988, 0.7475, 0.3567], ["In", 0.2414, 0.4907, 0.357], ["In", 0.5016, 0.2537, 0.3563], ["In", 0.7445, 0.9918, 0.3557], ["In", 0.5098, 0.7605, 0.3573], ["In", 0.7506, 0.501, 0.3555], ["As", 0.125, 0.125, 0.3119], ["As", 0.375, 0.375, 0.3119], ["As", 0.125, 0.625, 0.3119], ["As", 0.375, 0.875, 0.3119], ["As", 0.625, 0.125, 0.3119], ["As", 0.875, 0.375, 0.3119], ["As", 0.625, 0.625, 0.3119], ["As", 0.875, 0.875, 0.3119], ["In", 0.0, 0.0, 0.2673], ["In", 0.25, 0.25, 0.2673], ["In", 0.0, 0.5, 0.2673], ["In", 0.25, 0.75, 0.2673], ["In", 0.5, 0.0, 0.2673], ["In", 0.75, 0.25, 0.2673], ["In", 0.5, 0.5, 0.2673], ["In", 0.75, 0.75, 0.2673], ["As", 0.125, 0.375, 0.2228], ["As", 0.375, 0.125, 0.2228], ["As", 0.125, 0.875, 0.2228], ["As", 0.375, 0.625, 0.2228], ["As", 0.625, 0.375, 0.2228], ["As", 0.875, 0.125, 0.2228], ["As", 0.625, 0.875, 0.2228], ["As", 0.875, 0.625, 0.2228], ["In", 0.0, 0.25, 0.1782], ["In", 0.25, 0.0, 0.1782], ["In", 0.0, 0.75, 0.1782], ["In", 0.25, 0.5, 0.1782], ["In", 0.5, 0.25, 0.1782], ["In", 0.75, 0.0, 0.1782], ["In", 0.5, 0.75, 0.1782], ["In", 0.75, 0.5, 0.1782], ["As", 0.125, 0.125, 0.1337], ["As", 0.375, 0.375, 0.1337], ["As", 0.125, 0.625, 0.1337], ["As", 0.375, 0.875, 0.1337], ["As", 0.625, 0.125, 0.1337], ["As", 0.875, 0.375, 0.1337], ["As", 0.625, 0.625, 0.1337], ["As", 0.875, 0.875, 0.1337], ["In", 0.0024, 0.9996, 0.0924], ["In", 0.2459, 0.2553, 0.0865], ["In", 0.0024, 0.4951, 0.0889], ["In", 0.2511, 0.7542, 0.0881], ["In", 0.4999, 0.9979, 0.0868], ["In", 0.7395, 0.2602, 0.0905], ["In", 0.4946, 0.5012, 0.0881], ["In", 0.746, 0.7542, 0.0908], ["As", 0.1124, 0.3701, 0.039], ["As", 0.364, 0.1188, 0.0415], ["As", 0.1322, 0.8969, 0.0456], ["As", 0.3745, 0.6282, 0.0425], ["As", 0.6152, 0.3722, 0.0414], ["As", 0.8676, 0.1236, 0.0542], ["As", 0.6401, 0.8826, 0.0432], ["As", 0.864, 0.6199, 0.0489], ["In", 0.9617, 0.2311, 1.0], ["In", 0.233, 0.0228, 0.9888], ["In", 0.9944, 0.7593, 0.0177], ["In", 0.204, 0.5402, 0.0049], ["In", 0.5037, 0.2251, 0.9982], ["In", 0.7681, 0.0182, 0.9988], ["In", 0.5281, 0.7401, 0.0031], ["In", 0.7356, 0.5094, 0.001], ["O", 0.1783, 0.2487, 0.4999], ["O", 0.4758, 0.8356, 0.51], ["O", 0.5329, 0.2802, 0.8167], ["O", 0.2435, 0.1452, 0.937], ["B", 0.8419, 0.5704, 0.6293], ["B", 0.07, 0.4402, 0.7254], ["Mg", 0.3073, 0.4036, 0.832], ["B", 0.4439, 0.7605, 0.8932], ["B", 0.9806, 0.2818, 0.9124], ["B", 0.1376, 0.9292, 0.5508], ["B", 0.2732, 0.176, 0.7892], ["O", 0.0772, 0.472, 0.7628], ["O", 0.4679, 0.6525, 0.4934], ["O", 0.9395, 0.98, 0.689], ["B", 0.45, 0.9402, 0.516], ["B", 0.3932, 0.3729, 0.7214], ["O", 0.8142, 0.5163, 0.9443], ["O", 0.7146, 0.289, 0.745], ["B", 0.9456, 0.7186, 0.6565], ["O", 0.1432, 0.3663, 0.7107], ["B", 0.8181, 0.0767, 0.6229], ["O", 0.8143, 0.1654, 0.6498], ["B", 0.3615, 0.0396, 0.8299], ["O", 0.3188, 0.7113, 0.6187], ["O", 0.777, 0.7477, 0.5271], ["O", 0.7866, 0.7571, 0.7876], ["O", 0.1025, 0.6687, 0.9864], ["O", 0.0169, 0.4032, 0.5042], ["O", 0.8896, 0.6053, 0.5905], ["O", 0.7251, 0.073, 0.6013], ["O", 0.6615, 0.7842, 0.5781], ["O", 0.4834, 0.8052, 0.6051], ["O", 0.241, 0.8778, 0.9543], ["B", 0.0287, 0.6597, 0.4866], ["O", 0.4307, 0.513, 0.9312], ["O", 0.6238, 0.102, 0.9824], ["O", 0.7034, 0.1081, 0.8382], ["B", 0.0078, 0.8556, 0.5029], ["O", 0.9046, 0.0083, 0.622], ["B", 0.0528, 0.3147, 0.6132], ["B", 0.6436, 0.6785, 0.7185], ["O", 0.4237, 0.3305, 0.9566], ["B", 0.7038, 0.3862, 0.5685], ["Mg", 0.2409, 0.007, 0.6656], ["B", 0.5768, 0.6292, 0.4986], ["B", 0.3835, 0.5916, 0.8543], ["B", 0.6683, 0.5325, 0.8429], ["Mg", 0.3899, 0.6255, 0.7331], ["O", 0.6386, 0.6377, 0.9753], ["O", 0.6552, 0.5241, 0.8841], ["O", 0.3576, 0.7686, 0.9188], ["O", 0.6099, 0.5714, 0.5318], ["B", 0.998, 0.6453, 0.5922], ["B", 0.4495, 0.3482, 0.4832], ["O", 0.5985, 0.1252, 0.6862], ["B", 0.9268, 0.8789, 0.7045], ["O", 0.0921, 0.1327, 0.9768], ["O", 0.8757, 0.8614, 0.7392], ["O", 0.354, 0.9723, 0.5316], ["O", 0.6797, 0.4179, 0.6715], ["B", 0.6221, 0.1058, 0.7242], ["O", 0.7105, 0.6275, 0.8304], ["O", 0.873, 0.3688, 0.9812], ["O", 0.4989, 0.2006, 0.6108], ["B", 0.3968, 0.7429, 0.5926], ["O", 0.929, 0.6108, 0.4899], ["O", 0.643, 0.1312, 0.4685], ["O", 0.259, 0.849, 0.6607], ["O", 0.3156, 0.3521, 0.562], ["O", 0.1587, 0.4215, 0.8235], ["B", 0.8522, 0.1241, 0.9188], ["O", 0.8779, 0.8677, 0.9756], ["O", 0.3531, 0.6927, 0.6873], ["O", 0.9847, 0.209, 0.4949], ["O", 0.1195, 0.1002, 0.4628], ["O", 0.7932, 0.7667, 0.919], ["O", 0.7206, 0.7578, 0.7219], ["O", 0.0569, 0.3703, 0.5798], ["B", 0.8973, 0.2421, 0.6501], ["B", 0.7151, 0.0418, 0.8678], ["O", 0.4106, 0.7402, 0.7763], ["B", 0.7612, 0.3883, 0.7522], ["B", 0.3377, 0.4584, 0.552], ["O", 0.0526, 0.9398, 0.5237], ["O", 0.8547, 0.3959, 0.7734], ["O", 0.5225, 0.4323, 0.4933], ["Mg", 0.7368, 0.6133, 0.5631], ["O", 0.1915, 0.0268, 0.5604], ["B", 0.1389, 0.7407, 0.8587], ["B", 0.5642, 0.0564, 0.9517], ["Mg", 0.2126, 0.678, 0.5455], ["O", 0.5185, 0.0171, 0.4967], ["O", 0.1618, 0.8346, 0.5686], ["B", 0.4133, 0.1293, 0.6138], ["O", 0.5951, 0.7609, 0.8017], ["O", 0.2055, 0.1973, 0.7583], ["O", 0.4447, 0.4942, 0.5549], ["O", 0.9156, 0.1988, 0.8991], ["O", 0.6412, 0.4447, 0.8206], ["O", 0.5539, 0.6698, 0.7423], ["B", 0.3156, 0.7524, 0.6586], ["O", 0.7266, 0.5432, 0.6195], ["Mg", 0.6408, 0.1914, 0.6367], ["B", 0.6792, 0.4989, 0.6995], ["O", 0.7476, 0.9376, 0.5468], ["O", 0.4431, 0.1186, 0.838], ["B", 0.7939, 0.7928, 0.7498], ["O", 0.5446, 0.8042, 0.8995], ["B", 0.0879, 0.4035, 0.7957], ["B", 0.3015, 0.0403, 0.5571], ["O", 0.2876, 0.0626, 0.7171], ["O", 0.7297, 0.1004, 0.7397], ["B", 0.4219, 0.2364, 0.8335], ["B", 0.2201, 0.1474, 0.7232], ["O", 0.9657, 0.242, 0.6192], ["O", 0.2527, 0.5185, 0.5374], ["Mg", 0.9517, 0.4722, 0.5535], ["B", 0.7041, 0.4384, 0.6333], ["Mg", 0.5813, 0.1193, 0.8038], ["B", 0.5942, 0.3516, 0.837], ["O", 0.3891, 0.4688, 0.7346], ["O", 0.9273, 0.8737, 0.4755], ["B", 0.918, 0.3027, 0.7797], ["B", 0.5974, 0.9057, 0.9016], ["O", 0.5765, 0.9599, 0.5806], ["B", 0.4784, 0.4184, 0.9433], ["O", 0.1258, 0.3282, 0.6433], ["B", 0.4034, 0.7387, 0.5137], ["O", 0.7173, 0.4815, 0.7362], ["O", 0.908, 0.3148, 0.6805], ["O", 0.4264, 0.6996, 0.8596], ["B", 0.0942, 0.1827, 0.4876], ["B", 0.5727, 0.851, 0.5881], ["O", 0.601, 0.9579, 0.9373], ["B", 0.8363, 0.8189, 0.9461], ["O", 0.3989, 0.2787, 0.7073], ["O", 0.7897, 0.4375, 0.5532], ["O", 0.1903, 0.7492, 0.8272], ["B", 0.5189, 0.7291, 0.7752], ["B", 0.1407, 0.1801, 0.9444], ["O", 0.8675, 0.3467, 0.4676], ["O", 0.8936, 0.4695, 0.6409], ["B", 0.9322, 0.4251, 0.6745], ["B", 0.3467, 0.8406, 0.9515], ["O", 0.6002, 0.3777, 0.5533], ["B", 0.6225, 0.4234, 0.9001], ["O", 0.6472, 0.6014, 0.6898], ["Mg", 0.336, 0.8041, 0.8194], ["O", 0.3592, 0.1191, 0.5766], ["B", 0.9547, 0.3173, 0.4909], ["O", 0.4249, 0.8569, 0.9775], ["B", 0.6755, 0.0155, 0.5667], ["Mg", 0.3767, 0.2118, 0.9152], ["O", 0.3789, 0.7136, 0.5549], ["O", 0.9383, 0.386, 0.9152], ["O", 0.3882, 0.3772, 0.4509], ["B", 0.8776, 0.4237, 0.9462], ["O", 0.5935, 0.4167, 0.9386], ["O", 0.5375, 0.0907, 0.7497], ["O", 0.6491, 0.9451, 0.8702], ["O", 0.3729, 0.9381, 0.8421], ["O", 0.4368, 0.2519, 0.501], ["O", 0.7036, 0.3488, 0.609], ["O", 0.3427, 0.2579, 0.8014], ["O", 0.3849, 0.2927, 0.8668], ["O", 0.0861, 0.2631, 0.9249], ["O", 0.0882, 0.9759, 0.6429], ["O", 0.649, 0.1052, 0.5392], ["O", 0.4748, 0.1122, 0.9413], ["O", 0.2951, 0.7491, 0.4974], ["B", 0.6974, 0.7155, 0.806], ["O", 0.0936, 0.7354, 0.8916], ["B", 0.9829, 0.9908, 0.6512], ["O", 0.409, 0.529, 0.8249], ["O", 0.0661, 0.6122, 0.5654], ["Mg", 0.4493, 0.2643, 0.5599], ["B", 0.5411, 0.4698, 0.5349], ["Mg", 0.7132, 0.6304, 0.9251], ["O", 0.2741, 0.0759, 0.8072], ["O", 0.9892, 0.4827, 0.7012], ["O", 0.8788, 0.2024, 0.7674], ["B", 0.6067, 0.0897, 0.5038], ["O", 0.8591, 0.1202, 0.9589], ["O", 0.9733, 0.7927, 0.6838], ["O", 0.3756, 0.0795, 0.6457], ["Mg", 0.1406, 0.8301, 0.6243], ["O", 0.1059, 0.6143, 0.4625], ["B", 0.325, 0.5427, 0.9207], ["Mg", 0.1681, 0.3741, 0.5384], ["O", 0.3057, 0.558, 0.8819], ["O", 0.6439, 0.6362, 0.467], ["Mg", 0.1751, 0.7188, 0.9391], ["B", 0.7321, 0.8289, 0.5493], ["B", 0.1424, 0.2927, 0.6807], ["O", 0.6099, 0.3362, 0.8767], ["O", 0.0162, 0.3131, 0.7968], ["O", 0.8549, 0.6577, 0.6566], ["O", 0.0218, 0.7113, 0.6251], ["Mg", 0.4356, 0.1225, 0.7004], ["O", 0.1646, 0.1852, 0.6891], ["O", 0.785, 0.0521, 0.9002], ["B", 0.7778, 0.1949, 0.7506], ["O", 0.246, 0.5667, 0.9462], ["O", 0.0575, 0.755, 0.5053]]}, "definitions": "The barrier for holes is the channel's valence edge less the insulator's, and that for electrons is the insulator's conduction edge less the channel's. By our own rule, the glass's valence edge passes over one filled level for every 20 anions, which in oxides usually puts it 0.2 to 0.7 eV under the highest, and with nitrogen can put it further. Its conduction edge passes over up to as many empty levels that are spread over fewer than ten atoms.", "run_times": ["r²SCAN and HSE06 on the channel's crystal in our DFT code (8 atoms): 52 s on 16 vCPUs (AMD EPYC).", "melt, quench and vibrations of the glass with PET-MAD, 6 runs (132 atoms): 3,527 to 3,620 s each on 4 vCPUs (AMD EPYC).", "r²SCAN relaxation of the glass in our DFT code, 6 runs (132 atoms): 134 to 739 s each on 16 vCPUs (AMD EPYC, Intel Xeon).", "levels of the glass in our DFT code, once with HSE06 and twice with dielectric-dependent PBE0, 6 runs (132 atoms): 233 to 580 s each on 16 vCPUs (AMD EPYC, Intel Xeon).", "melt and quench of the insulator on the channel with PET-MAD, 10 runs (292 atoms): 1,295 to 1,854 s each on 16 vCPUs (AMD EPYC, Intel Xeon).", "r²SCAN relaxation of the stack in our DFT code, 10 runs (292 atoms): 366 to 967 s each on 16 vCPUs (AMD EPYC, Intel Xeon)."]}